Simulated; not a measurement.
{"material": "perovskite BaTiO₃ with 1 Ga for Ti and 1 Nb for Ti in 8 formula units, in the lowest arrangement found, stress-free", "wanted": "its permittivity, soft modes and gap, as a capacitor's dielectric", "series": ["perovskite ATiO₃ with 1 Ga for Ti and 1 Nb for Ti in 8 formula units, in the lowest arrangement found, stress-free: A changes", "perovskite BaTiO₃ with 1 M for Ti and 1 Nb for Ti in 8 formula units, in the lowest arrangement found, stress-free: M changes", "perovskite BaTiO₃ with 1 Ga for Ti and 1 M for Ti in 8 formula units, in the lowest arrangement found, stress-free: M changes", "perovskite BaTiO₃ with 1 Ga for Ti in 8 formula units, made neutral, in the lowest arrangement found, stress-free: what makes it neutral changes", "perovskite BaMO₃ with 1 Ga for M and 1 Nb for M in 8 formula units, in the lowest arrangement found, stress-free: M changes"], "method": "Plane-wave PAW DFT in VASP 6.6.1 (a patched build, r10), at 0 K and without spin, in a neutral periodic cell, Ba₈Ti₆GaNbO₂₄. It has a cutoff of 600 eV, mostly the GW potentials, a correction for Pulay stress, and 8 k-points, moved a quarter of a step off Γ. The learned potential PET-MAD relaxed all 3 distinct arrangements of the added and missing atoms. It then searched for distortions from 40 shaken starts, and PBEsol relaxed its lowest 3 minima and went on from the lowest. As the cell repeats, its added Nb and Ga atoms form endless rows of sites under 4 Å apart. Each functional relaxed the atoms and the lattice itself, and went on downhill wherever a vibration at Γ was unstable, alone or with a strain, whose stiffness was taken from the learned potential. So only distortions with this cell's period were tried. Force constants are by central differences: along all 117 directions in PBEsol, and along the soft and polar ones (10 in r²SCAN+rVV10 and 16 in the LDA) in the others, with PBEsol's between the rest. Optical permittivities and Born charges are by perturbation theory, which VASP doesn't have for meta-GGAs. So each permittivity that is labelled r²SCAN+rVV10 has that functional's structure and forces, but PBEsol's optical part and Born charges on that structure. For fields of 1 MV/cm, the atoms are relaxed at fixed strain under the field's forces on their zero-field Born charges, with the symmetry that the field leaves. Gaps are on a finer mesh through Γ. A hybrid's is for the r²SCAN+rVV10 structure, as PBEsol's gap there plus the hybrid's change from it on a coarse mesh. The dielectric-dependent hybrid is PBE0 with its share of exact exchange set to 1 over PBEsol's mean optical permittivity there. In r²SCAN+rVV10 the force on an atom of Ga has a numerical ripple as it crosses the real-space grid. That was measured by sliding the whole crystal rigidly, at one k-point, and taken off the force constants, though some of it remains in the structure and in the values in a field. ", "definitions": "Permittivities are relative and at fixed strain, for one domain with classical ions at 0 K, and have no part from moving walls, hopping defects or carriers. a, b and c are the conventional axes of the ideal perovskite structure, as this cell deforms them. Where it shears them, values along a, b and c are along the three perpendicular directions that lie nearest to them. A mean is a third of the trace. A numerical range is for every force constant being 0.1 eV/Å² stiffer or softer, and a permittivity is given as over a value where a direction that carries a dipole is too flat to resolve. The permittivity between two fields is the change in electric displacement over the change in field, each applied to the relaxed cell. An axis's soft mode is the lowest transverse vibration that gives at least a tenth of the ions' permittivity along it, or else the one that gives most. Where several give about a tenth, a slight change in the forces can change which that is. A negative frequency is an imaginary one. A polar distortion is one that allows a polarisation which the ions on their ideal sites wouldn't, and may be only a dopant's off-centring. Shifts are from the nearest ideal sites, less the anions' mean shift. Their polarisation has no part from the electrons, and includes that of the atoms that move around a dopant or vacancy, which isn't ferroelectricity. Space groups hold within 0.012 Å, and coordinations are Hoppe's effective ones. A cell's framework is the bonds of the cations on Ti's sites, up to 1.3 times each one's mean length. The cell counts as its phase while it keeps most of the ideal framework's bonds, gains few others, and keeps roughly its shape, so it may be tilted, distorted, or rebuilt around a dopant.", "known_errors": ["Against measurements, where the first method is judged by marks that were set beforehand. In these checks alone, a cell with any polar distortion counts as having a 1/ε of 0, since none of the measured crystals is ferroelectric.", "1/ε of titanates and KTaO₃ at room temperature, in r²SCAN+rVV10, PBEsol and the LDA: 5 values are off by a mean 46%, 61% and 32%, or with signs −43%, −61% and −12% (mark 20%). That misses. Scored again afterwards, with each polar cell's own permittivity: 5 values are off by a mean 36%, 42% and 32%, or with signs −33%, −41% and −12%.", "1/ε of rutile, titanates and BaZrO₃ under 50 K, in r²SCAN+rVV10, PBEsol and the LDA: 6 values are off by a mean 32%, 49% and 31%, or with signs −27%, −49% and −2.7% (mark 20%). That misses.", "1/ε between undoped oxides or their axes, in r²SCAN+rVV10, PBEsol and the LDA: 20 changes are off by 23%, 24% and 26% of their mean size (mark 50%); the sign is right in 20, 20 and 20 of 20 (mark 80%). That passes. Scored again afterwards, with each polar cell's own permittivity: 20 changes are off by 24%, 26% and 26% of their mean size; the sign is right in 20, 19 and 20 of 20.", "1/ε with doping or alloying, in rutile, perovskites and MgO, where Al in rutile has only a sign, in r²SCAN+rVV10, PBEsol and the LDA: 7 changes are off by 132%, 122% and 136% of their mean size (mark 50%); the sign is right in 8, 5 and 7 of 10 (mark 80%). That misses. Scored again afterwards, with each polar cell's own permittivity: 7 changes are off by 62%, 72% and 63% of their mean size; the sign is right in 8, 6 and 7 of 10.", "Whether a crystal, alloy or strained film is ferroelectric when cold, in r²SCAN+rVV10, PBEsol and the LDA: it's right in 17, 15 and 17 of 19 (mark 80%). That passes.", "SrTiO₃'s permittivity between ±1 MV/cm at room temperature, from a fit that is probably extrapolated, and which of two directions in rutile a field lowers more, in r²SCAN+rVV10, PBEsol and the LDA: 1 value is off by 39%, 54% and 17%, or with signs 39%, 54% and 17% (mark 30%); the sign is right in 1, 1 and 1 of 1 (mark 100%). That misses.", "Undoped oxides' soft modes at room temperature, in r²SCAN+rVV10, PBEsol and the LDA: 11 values are off by a mean 17%, 27% and 15%, or with signs −14%, −27% and −9% (mark 15%). That misses.", "Undoped oxides' lattice constants at room temperature, in r²SCAN+rVV10, PBEsol and the LDA: 12 values are off by a mean 0.2%, 0.3% and 1.2%, or with signs −0.2%, −0.3% and −1.2% (mark 0.5%). That passes.", "Undoped oxides' optical permittivity, which for the first method is PBEsol's on its structure, in r²SCAN+rVV10, PBEsol and the LDA: 7 values are off by a mean 15%, 16% and 15%, or with signs 15%, 16% and 15% (mark 10%). That misses.", "Undoped oxides' gaps, mostly optical ones, in HSE06, the dielectric-dependent hybrid, r²SCAN+rVV10, PBEsol and the LDA: 18 values are off by a mean 8%, 6%, 29%, 42% and 40%, or with signs −2.6%, 3.0%, −29%, −42% and −40% (mark 10%); 11 changes are off by 38%, 20%, 38%, 48% and 43% of their mean size (mark 50%); the sign is right in 10, 11, 10, 9 and 10 of 11 (mark 80%). That passes.", "A ferroelectric cell's permittivity is that of one frozen domain. So a dopant or strain that makes it more polar can lower it here, and yet raise it at room temperature, by bringing the Curie point nearer. No such permittivity has a check against measurements.", "A finer k-mesh moved a soft mode's force constant by up to 0.1 eV/Å² in rutile, anatase and SrTiO₃, which is about 3% of a permittivity of 100, and 30% of one of 1,000. Equivalent axes can differ by as much. Four cases were repeated whole on finer meshes, which moved their gaps by under 1%.", "In the first 63 repeats in Quantum ESPRESSO, with other potentials, PBEsol's 1/ε differed by a median 3%. Soft crystals differed more: KTaO₃'s permittivity was about 330 here and 2,500 there, and BaO's 109 and 75.", "A doped cell is one arrangement, and not an average over them. So the arrangement, and the cell's shape, can decide the sign of a change, and of a trend with the share.", "The learned potential slightly favours polar forms. Of the first 135 cells that were searched again from another seed, two ended lower, by 1 and 4 meV per formula unit. "], "doubts": ["Some of these results are doubtful; see the notes after them."], "static_permittivity_along_a_b_c": {"r²SCAN+rVV10": [78.7, 37.1, 78.7], "PBEsol": [83.6, 41.5, 83.6], "LDA": [101, 62.5, 101]}, "mean_static_permittivity": {"r²SCAN+rVV10": 64.9, "PBEsol": 69.6, "LDA": 88.5}, "principal_static_permittivities": {"r²SCAN+rVV10": [34.5, 74.0, 86.1], "PBEsol": [38.5, 79.3, 90.9], "LDA": [56.2, 100, 109]}, "optical_permittivity_along_a_b_c": {"PBEsol on the r²SCAN+rVV10 structure": [5.87, 5.71, 5.87], "PBEsol": [5.9, 5.76, 5.9], "LDA": [6.03, 5.98, 6.03]}, "along c (the most polarisable axis in PBEsol)": {"static_permittivity's_numerical_range": {"r²SCAN+rVV10": [76.2, 81.5], "PBEsol": [80.8, 86.7], "LDA": [97.2, 106]}, "permittivity_between_fields_of_±1_MV_per_cm": {"r²SCAN+rVV10": 123, "PBEsol": 128, "LDA": 171}, "polarisation_gained_in_each_field_uC_per_cm2": {"r²SCAN+rVV10": [16.2, 5.39], "PBEsol": [16.75, 5.73], "LDA": [23.91, 6.26]}, "energy_stored_in_each_field_J_per_cm3": {"r²SCAN+rVV10": [6.07, 2.5], "PBEsol": [7.03, 2.66], "LDA": [2.99, 2.84]}}, "soft_mode_along_a_b_c_per_cm": {"r²SCAN+rVV10": [121, 176, 121], "PBEsol": [122, 167, 122], "LDA": [118, 151, 118]}, "its_share_of_the_ions'_permittivity": {"r²SCAN+rVV10": [0.12, 0.22, 0.12], "PBEsol": [0.15, 0.19, 0.15], "LDA": [0.27, 0.15, 0.27]}, "the_cell's_lowest_and_highest_optical_vibration_per_cm": {"PBEsol": [97, 787]}, "gap_eV": {"r²SCAN+rVV10": 2.33, "PBEsol": 1.95, "LDA": 1.85, "HSE06": 3.41, "dielectric-dependent hybrid": 3.47}, "dielectric-dependent_hybrid's_share_of_exact_exchange": 0.172, "space_group": {"r²SCAN+rVV10": "Cm, with a polar distortion", "PBEsol": "Cm, with a polar distortion", "LDA": "Cm, with a polar distortion"}, "a_b_c_A": {"r²SCAN+rVV10": [4.001, 4.028, 4.001], "PBEsol": [3.989, 4.013, 3.989], "LDA": [3.954, 3.963, 3.954]}, "angles_deg": {"r²SCAN+rVV10": [89.9, 90.0, 90.1], "PBEsol": [89.9, 90.0, 90.1], "LDA": [90.0, 90.0, 90.0]}, "volume_per_formula_unit_A3": {"r²SCAN+rVV10": 64.47, "PBEsol": 63.84, "LDA": 61.97}, "mean_polar_shift_of_Ti_along_a_b_c_A": {"r²SCAN+rVV10": [0.067, -0.119, -0.067], "PBEsol": [0.063, -0.114, -0.063], "LDA": [0.047, -0.083, -0.047]}, "polarisation_of_the_ions'_shifts_by_formal_charges_uC_per_cm2": {"r²SCAN+rVV10": 16.0, "PBEsol": 15.6, "LDA": 11.6}, "mean_angle_at_the_anions_that_join_octahedra_deg": {"r²SCAN+rVV10": 174.5, "PBEsol": 174.7, "LDA": 176.0}, "what_explains_them_in_r²SCAN+rVV10": {"by_element": {"Ba": {"mean_bond_A": 2.833, "shortest_bond_A": 2.756, "coordination": 11.9, "largest_shift_A": 0.11, "mean_PBEsol_born_charge_along_a_b_c_e": [2.79, 2.83, 2.79]}, "Ti": {"mean_bond_A": 1.957, "shortest_bond_A": 1.848, "coordination": 5.3, "largest_shift_A": 0.18, "mean_PBEsol_born_charge_along_a_b_c_e": [6.28, 6.03, 6.28]}, "Nb": {"mean_bond_A": 1.993, "shortest_bond_A": 1.969, "coordination": 6.0, "largest_shift_A": 0.05, "mean_PBEsol_born_charge_along_a_b_c_e": [8.07, 6.63, 8.07]}, "Ga": {"mean_bond_A": 2.043, "shortest_bond_A": 2.031, "coordination": 6.0, "largest_shift_A": 0.05, "mean_PBEsol_born_charge_along_a_b_c_e": [4.41, 4.42, 4.41]}, "O": {"largest_shift_A": 0.06, "mean_PBEsol_born_charge_along_a_b_c_e": [-3.02, -2.91, -3.02]}}, "framework's_bonds": {"ideal": 48, "lost": 0, "new": 0}, "valence_edge": {"over_the_mean_potential_at_the_oxygen_cores_eV": 122.21, "elements'_shares": {"O": 0.99}}, "conduction_edge": {"over_the_mean_potential_at_the_oxygen_cores_eV": 124.54, "elements'_shares": {"Ti": 0.69, "Nb": 0.21, "O": 0.09}}}, "changes": {"from": "perovskite BaTiO₃, stress-free", "1000 over the mean static permittivity": {"r²SCAN+rVV10": -5.1, "PBEsol": -3.5, "LDA": 0.1, "methods_agree_on_the_sign": "too close to tell"}, "the permittivity between fields of ±1 MV/cm along the most polarisable axis": {"r²SCAN+rVV10": 69.6, "PBEsol": 61.6, "LDA": -88.0, "methods_agree_on_the_sign": "no"}, "the gap, in eV": {"r²SCAN+rVV10": -0.42, "PBEsol": -0.37, "LDA": -0.28, "HSE06": -0.46, "dielectric-dependent hybrid": -0.41, "methods_agree_on_the_sign": "yes"}}, "r²SCAN+rVV10_structure": {"cell_A": [[8.002, -0.007, -0.003], [-0.007, 8.056, 0.007], [-0.003, 0.007, 8.002]], "fractional_positions": {"Ba": "0.0010 0.9913 0.9990; 0.0009 0.9914 0.4972; 0.0011 0.5027 0.9989; 0.0010 0.5029 0.4977; 0.5028 0.9914 0.9991; 0.5020 0.9911 0.4980; 0.5023 0.5029 0.9990; 0.5017 0.5030 0.4983", "Ti": "0.2600 0.2394 0.2476; 0.2571 0.7377 0.2493; 0.7602 0.2402 0.2398; 0.7524 0.2394 0.7400; 0.7564 0.7394 0.2436; 0.7507 0.7377 0.7429", "Nb": "0.2516 0.2498 0.7484", "Ga": "0.2506 0.7496 0.7494", "O": "0.2478 0.2519 0.0016; 0.9935 0.2536 0.2522; 0.2478 0.0104 0.2501; 0.2477 0.2519 0.5010; 0.9984 0.2519 0.7522; 0.2496 0.0055 0.7504; 0.2488 0.7519 0.0056; 0.9937 0.7527 0.2511; 0.2478 0.5054 0.2501; 0.2487 0.7518 0.4955; 0.9944 0.7519 0.7512; 0.2496 0.4968 0.7504; 0.7478 0.2536 0.0065; 0.4922 0.2535 0.2522; 0.7476 0.0083 0.2524; 0.7478 0.2535 0.5078; 0.4990 0.2519 0.7523; 0.7499 0.0104 0.7522; 0.7489 0.7527 0.0063; 0.4965 0.7526 0.2511; 0.7475 0.5077 0.2525; 0.7489 0.7526 0.5035; 0.5045 0.7518 0.7513; 0.7499 0.5054 0.7522"}}, "notes_on_the_results": {"doubts": ["In r²SCAN+rVV10, PBEsol and the LDA a field of 1 MV/cm seems to switch the cell to another polarisation or form, which may even lie slightly lower, so the permittivity between the fields includes that jump, and may not be reversible.", "In r²SCAN+rVV10, PBEsol and the LDA the cell is polar, so its permittivity may be a frozen ferroelectric's, and far from that at room temperature."]}, "run_times": ["a search with the learned potential PET-MAD (40 atoms): 239 s on 16 vCPUs (AMD EPYC).", "PBEsol relaxation in VASP, 4 runs (40 atoms): 424 to 1,086 s each on 32 vCPUs (AMD EPYC).", "PBEsol forces on displaced atoms in VASP, 8 runs (40 atoms): 1,227 to 2,813 s each on 32 vCPUs (AMD EPYC, Intel Xeon).", "r²SCAN+rVV10 relaxation in VASP (40 atoms): 2,392 s on 32 vCPUs (AMD EPYC).", "PBEsol permittivity and Born charges by perturbation theory in VASP, 2 runs (40 atoms): 1,729 to 3,728 s each on 32 vCPUs (AMD EPYC).", "r²SCAN+rVV10 forces on displaced atoms in VASP, 5 runs (40 atoms): 927 to 1,600 s each on 32 vCPUs (AMD EPYC, Intel Xeon).", "r²SCAN+rVV10 forces on a crystal that slides across the grid in VASP (40 atoms): 1,299 s on 16 vCPUs (Intel Xeon).", "r²SCAN+rVV10 relaxation under constant forces in VASP, 5 runs (40 atoms): 1,114 to 2,217 s each on 32 vCPUs (AMD EPYC, Intel Xeon).", "r²SCAN+rVV10 levels on a fine mesh in VASP (40 atoms): 1,240 s on 32 vCPUs (AMD EPYC).", "PBEsol relaxation under constant forces in VASP, 2 runs (40 atoms): 478 to 1,000 s each on 32 vCPUs (AMD EPYC).", "PBEsol levels on a fine mesh in VASP, 2 runs (40 atoms): 853 to 956 s each on 32 vCPUs (AMD EPYC, Intel Xeon).", "LDA relaxation in VASP (40 atoms): 494 s on 32 vCPUs (AMD EPYC).", "LDA forces on displaced atoms in VASP, 3 runs (40 atoms): 226 to 1,680 s each on 32 vCPUs (AMD EPYC, Intel Xeon).", "LDA permittivity and Born charges by perturbation theory in VASP (40 atoms): 2,733 s on 32 vCPUs (Intel Xeon).", "LDA relaxation under constant forces in VASP, 2 runs (40 atoms): 435 to 1,181 s each on 32 vCPUs (AMD EPYC).", "LDA levels on a fine mesh in VASP (40 atoms): 797 s on 32 vCPUs (AMD EPYC).", "HSE06 single point in VASP (40 atoms): 1,280 s on 32 vCPUs (AMD EPYC).", "dielectric-dependent hybrid single point in VASP (40 atoms): 1,005 s on 32 vCPUs (AMD EPYC)."]}